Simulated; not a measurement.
{"subject": "Diffusion of one Ru adatom on Cu(111) with Ru in a quarter of its top layer", "series": ["Adatoms on Cu(111) with Ru in a quarter of its top layer, in which the adatom changes", "Ru adatoms on Cu(111), with a solute in a quarter of its top layer, in which the solute changes"], "substrate": "The cell has Cu₆₀Ru₄ and one adatom, in 10.08 × 10.08 Å at 60°, and is 21.7 Å high. It was cut from the fcc crystal (a = 3.564 Å in PBEsol), with close-packed rows along x, and its lowest 32 atoms are held. The added element's arrangement is a chosen model, p(2×2), and wasn't compared with others, such as mixed, clustered or misfitted ones. The clean slab was relaxed in each semilocal method, also from one random shake, which found nothing lower by over 0.02 eV. No other reconstruction was tried, whatever the real face does.", "method": {"PBEsol": "Plane-wave PAW in the DFT code, with a cutoff of 420 eV (the middle of a smooth one), 3 × 3 k-points centred on Γ, Gaussian smearing of 0.15 eV extrapolated to zero, and a dipole correction. Spin is collinear, with a free moment. Each site and saddle is converged to 0.03 eV/Å on DFT's own forces, and each saddle's DFT curvature along its path is negative or nearly zero, unless a doubt says otherwise. Forces had an SCF tolerance of 1e-6 eV an atom, which is looser than the default. Each energy had the default, and the program's search for lower electronic states. In a magnetic slab that search keeps the order of the slab's moments.", "r²SCAN+rVV10": "Converged in the same way at its own lattice constant (-0.1%), with a cutoff of 450 eV. PBEsol's points didn't give its barriers, so it had a search of its own, from those paths.", "RPBE": "Converged in the same way at its own lattice constant (+3.1%), with a cutoff of 420 eV. PBEsol's points didn't give its barriers, so it had a search of its own, from those paths.", "search": "The learned potential PET-MAD-S v1.6.0, corrected to this case's 30 PBEsol points, proposed the structures. From 10 unlike places it found 2 sites and traced 4 paths between sites, and 6 exchanges with one surface atom, of which DFT followed the lowest if it came within about 0.6 eV of the hops. Every energy here is DFT's, but which sites a saddle joins, and the stability of each point in other directions, rest on that corrected potential.", "left_out": "The energies have no zero-point or thermal part, and no spin–orbit coupling. The cell is neutral, and the surface has no defects but those named."}, "known_errors": ["No measurement on a strained, capped, alloyed or partly covered metal was compared. Against 87 measured barriers on flat faces, mostly of metals, r²SCAN+rVV10's median error is 26% (0.08 eV), more often too high than too low, which misses our mark of 20%. Between cases that share an adatom or a substrate and differ by over 0.1 eV, it has the right order in 169 of 186 pairs, with a mean error of 47% of the mean difference. The measurements have errors too, and those of different laboratories sometimes differ severalfold. On the 67 that all three have, the median errors are 25% in r²SCAN+rVV10, 26% in PBEsol and 19% in RPBE.", "Against 26 measured adsorption energies of metal atoms, nearly all on metals, r²SCAN+rVV10's median error is 26% (0.53 eV; always guessing the measured median gives 15%), and it binds too strongly in 21. That misses our mark of 10%.", "A harder search from other starts, begun on another potential, was made for 24 random cases of this sort. It changed none of 31 barriers by over 0.03 eV, and 2 more had a value in only one of the searches. Rearranged structures are only met by chance, and it met one over 0.1 eV below the usual search's lowest in 1 of those cases. In one its lowest site was 1.6 eV (20%) higher.", "In 15 random cases on flat metals, two more layers with a finer k-mesh and more vacuum changed barriers by a mean of 0.01 eV (2% of their mean size) and at most 0.03 eV, and adsorption energies by a mean of 0.04 eV (1% or less of their mean size) and at most 0.14 eV. In 1 case the larger cell gave no barrier. In one more the two cells' lowest sites were unlike structures, 2.8 eV apart.", "In 11 random cases on flat metals, a wider cell changed barriers by a mean of 0.01 eV (3% of their mean size) and at most 0.07 eV, and adsorption energies by a mean of 0.04 eV (1% of their mean size) and at most 0.11 eV. In one more the two cells' lowest sites were unlike structures, 1.1 eV apart."], "meanings": "An adsorption energy is from the clean slab and the free atom, and is negative where the atom binds. A barrier for hopping is the highest saddle on the lowest route that was found from the adatom's lowest site to a copy of it, less that site's energy. A structure counts as rearranged, and not as a site, if an atom of the slab has left its place, or if the adatom lies over 2 Å below where it would touch the slab from above (by covalent radii). In an exchange the adatom takes a surface atom's place, and that atom becomes the adatom. Its barrier also counts from the lowest site.", "doubts": ["Some of these results are doubtful; see the notes after them."], "energies_eV": {"barrier for hopping, in the easiest direction": {"PBEsol": 0.475, "r²SCAN+rVV10": 0.547, "RPBE": 0.597}, "barrier for exchange with a surface atom": {"PBEsol": 1.059, "r²SCAN+rVV10": 1.168, "RPBE": 0.895}, "adsorption energy": {"PBEsol": -5.104, "r²SCAN+rVV10": -4.281, "RPBE": -3.793}, "energy after an exchange, from the adatom's lowest site": {"PBEsol": -1.53}, "adsorption energy in the rearranged structure": {"PBEsol": -5.342}}, "agreement_between_methods": ["The barrier for hopping spans 0.122 eV among these 3 methods, or 23% of their mean size.", "The adsorption energy spans 1.311 eV among these 3 methods, or 30% of their mean size.", "Of the easiest hop and exchange, the easiest hop is lower in PBEsol, r²SCAN+rVV10 and RPBE.", "They agree on the sign of each energy that more than one of them gives."], "routes_in_PBEsol": {"barrier for hopping, in the easiest direction": "Routes of this height span the whole plane. On the corrected potential one of them has 3 moves, of 1.3, 1.3 and 2.8 Å, and advances by (5.0, 0.0) Å.", "barrier for exchange with a surface atom": "On the corrected potential the Cu atom that is pushed out ends 3.0 Å from where the adatom was."}, "sites_and_saddles_in_PBEsol": {"lowest site": {"place": "an fcc hollow (above no atom of the second layer)", "nearest_neighbours_A": "1 Ru at 2.17, 2 Cu at 2.43", "height_over_the_clean_slab's_outermost_atom_A": 1.76, "most_displaced_atom_of_the_slab": "Cu, by 0.09 Å", "adatom's_Bader_charge_e": 0.03, "adatom's_Hirshfeld_moment_muB": 0.0, "change_in_the_work_function_eV": -0.6, "atoms_around_the_adatom_A": "Ru 0.00 0.00 0.00; Ru -1.11 -0.65 -1.74; Cu 0.16 1.64 -1.78; Cu 1.50 -0.68 -1.78; Cu -2.36 1.56 -1.73; Cu 0.17 -2.83 -1.73; Cu 2.68 1.54 -1.73; Cu -1.10 0.82 -3.84; Cu -3.62 -0.65 -1.77; Cu 0.16 -1.37 -3.84; Cu -2.37 -2.81 -1.77; Cu 1.42 0.82 -3.83"}, "saddle of the hop": {"energy_over_the_lowest_site_eV": 0.475, "nearest_neighbours_A": "1 Cu at 2.27, 1 Cu at 2.41, 1 Ru at 2.47, 1 Cu at 2.50", "height_over_the_clean_slab's_outermost_atom_A": 1.38, "most_displaced_atom_of_the_slab": "Cu, by 0.77 Å", "adatom's_Bader_charge_e": 0.0, "adatom's_Hirshfeld_moment_muB": 0.91, "cell's_moment_muB": 1.29, "change_in_the_work_function_eV": -0.31, "adatom's_rough_share_of_the_motion_along_the_path": 0.47, "atoms_around_the_adatom_A": "Ru 0.00 0.00 0.00; Cu -1.26 0.45 -1.83; Cu 1.99 0.08 -1.36; Ru 0.49 2.07 -1.25; Cu 0.68 -2.03 -1.29; Ru -1.82 -1.85 -1.30; Cu 0.51 -0.53 -3.38; Cu -2.06 2.53 -1.25; Cu -3.43 0.16 -1.23; Cu -0.64 1.74 -3.57; Ru 3.20 -2.09 -1.41; Cu 3.04 2.34 -1.37; Cu -2.04 -0.68 -3.59; Cu 1.84 1.60 -3.42"}, "saddle of the exchange": {"energy_over_the_lowest_site_eV": 1.059, "nearest_neighbours_A": "1 Ru at 2.20, 1 Cu at 2.33, 1 Cu at 2.39", "height_over_the_clean_slab's_outermost_atom_A": 1.47, "most_displaced_atom_of_the_slab": "Cu, by 2.00 Å, with its neighbours 1 Cu at 2.29, 1 Ru at 2.33, 1 Ru at 2.40 Å", "adatom's_Bader_charge_e": 0.04, "adatom's_Hirshfeld_moment_muB": 1.03, "cell's_moment_muB": 1.3, "change_in_the_work_function_eV": -0.35, "adatom's_rough_share_of_the_motion_along_the_path": 0.48, "atoms_around_the_adatom_A": "Ru 0.00 0.00 0.00; Ru 1.22 1.05 -1.50; Cu 0.26 -2.31 0.10; Cu -1.36 1.17 -1.58; Cu -2.33 -1.05 -1.35; Cu 2.38 -1.19 -1.32; Cu -0.04 0.32 -3.56; Cu 0.02 3.28 -1.47; Ru -1.24 -3.30 -1.50; Cu 1.29 -3.46 -1.60; Cu 1.21 -1.84 -3.50; Cu 3.73 1.00 -1.48; Cu -1.28 -1.84 -3.53"}, "end of the exchange": {"energy_over_the_lowest_site_eV": -1.53, "nearest_neighbours_A": "1 Ru at 2.36, 1 Cu at 2.47, 1 Ru at 2.50, 1 Cu at 2.54, 1 Cu at 2.55, 2 Cu at 2.56, 1 Cu at 2.57, 1 Cu at 2.58, 1 Cu at 2.64", "height_over_the_clean_slab's_outermost_atom_A": 0.0, "most_displaced_atom_of_the_slab": "Cu, by 2.44 Å, with its neighbours 1 Cu at 2.40, 1 Ru at 2.44, 1 Ru at 2.47 Å", "place": "in the place of the atom that it pushed out", "adatom's_Bader_charge_e": -0.09, "adatom's_Hirshfeld_moment_muB": 0.0, "change_in_the_work_function_eV": -0.39, "atoms_around_the_adatom_A": "Ru 0.00 0.00 0.00; Ru 1.20 2.04 0.03; Cu 0.14 -1.53 1.93; Ru -1.24 -2.17 0.03; Cu -1.33 2.16 0.04; Cu -0.01 1.42 -2.12; Cu -2.56 -0.02 0.05; Cu -1.26 -0.77 -2.10; Cu 1.29 -0.79 -2.08; Cu 2.58 -0.09 0.05; Cu 1.33 -2.28 -0.01; Cu -2.52 1.41 -2.06; Cu 2.53 1.40 -2.07; Cu 0.01 -2.97 -2.07"}, "other site 1": {"energy_over_the_lowest_site_eV": 0.008, "place": "0.2 Å from an hcp hollow (above an atom of the second layer)", "nearest_neighbours_A": "1 Ru at 2.17, 2 Cu at 2.43", "height_over_the_clean_slab's_outermost_atom_A": 1.77, "most_displaced_atom_of_the_slab": "Cu, by 0.09 Å", "adatom's_Bader_charge_e": 0.03, "adatom's_Hirshfeld_moment_muB": 0.5, "cell's_moment_muB": 0.6, "change_in_the_work_function_eV": -0.58, "atoms_around_the_adatom_A": "Ru 0.00 0.00 0.00; Ru 1.11 0.64 -1.75; Cu -0.18 -1.63 -1.79; Cu -1.51 0.66 -1.79; Cu 2.36 -1.56 -1.76; Cu -0.17 2.83 -1.76; Cu -2.67 -1.54 -1.74; Cu -0.17 -0.10 -3.85; Cu 3.61 0.62 -1.78; Cu 2.34 2.82 -1.78"}, "rearranged structure": {"energy_over_the_lowest_site_eV": -0.238, "nearest_neighbours_A": "1 Cu at 2.38, 2 Ru at 2.39, 2 Cu at 2.54", "height_over_the_clean_slab's_outermost_atom_A": 0.98, "most_displaced_atom_of_the_slab": "Cu, by 1.65 Å, with its neighbours 1 Cu at 2.27, 2 Cu at 2.29, 2 Cu at 2.36, 1 Ru at 2.38, 1 Ru at 2.60, 2 Ru at 2.69 Å", "adatom's_Bader_charge_e": -0.01, "adatom's_Hirshfeld_moment_muB": 0.69, "cell's_moment_muB": 1.33, "change_in_the_work_function_eV": -0.2, "atoms_around_the_adatom_A": "Ru 0.00 0.00 0.00; Cu 0.00 -1.91 -1.42; Ru 2.14 -0.35 -1.00; Ru -2.14 -0.35 -1.00; Cu 1.26 2.02 -0.87; Cu -1.26 2.02 -0.87; Cu 0.00 1.07 -2.85; Cu 1.54 -2.65 0.11; Cu -1.54 -2.65 0.11; Cu -1.28 -1.03 -3.19; Cu 1.28 -1.03 -3.19; Cu 2.50 1.17 -3.04; Cu -2.50 1.17 -3.04"}}, "in_the_other_searches": {"r²SCAN+rVV10": {"lowest site": {"place": "an hcp hollow (above an atom of the second layer)", "nearest_neighbours_A": "1 Ru at 2.26, 2 Cu at 2.47", "size_of_the_adatom's_moment_muB": 2.26}, "saddle of the easiest hop": {"place": "0.7 Å from an hcp hollow (above an atom of the second layer)", "nearest_neighbours_A": "1 Cu at 2.29, 2 Cu at 2.52, 2 Ru at 2.85", "size_of_the_adatom's_moment_muB": 2.38}}, "RPBE": {"lowest site": {"place": "0.3 Å from an hcp hollow (above an atom of the second layer)", "nearest_neighbours_A": "1 Ru at 2.25, 1 Cu at 2.50, 1 Cu at 2.51", "size_of_the_adatom's_moment_muB": 1.8}, "saddle of the easiest hop": {"nearest_neighbours_A": "1 Cu at 2.33, 1 Cu at 2.48, 1 Ru at 2.48, 1 Cu at 2.57", "size_of_the_adatom's_moment_muB": 1.53}}}, "clean_surface": {"work_function_eV": {"PBEsol": 5.05, "r²SCAN+rVV10": 4.98, "RPBE": 4.72}, "top_layer's_d_band_centre_from_the_Fermi_level_eV": {"PBEsol": {"Cu": -2.46, "Ru": -1.03}}, "largest_Hirshfeld_moment_of_an_atom_muB": {"PBEsol": 0.0, "r²SCAN+rVV10": 1.51, "RPBE": 1.06}}, "free_atom": {"moment_muB": {"PBEsol": 4.0, "r²SCAN+rVV10": 4.0, "RPBE": 4.0}}, "notes_on_the_results": {"doubts": ["r²SCAN+rVV10 converged on a lower minimum than the one given, which the search's last paths don't include, so it may have missed a lower site.", "The search met a structure in which the atom has gone beneath the surface, or displaced or reacted with its atoms, and which is 0.24 eV lower in PBEsol and 0.07 eV lower in RPBE. So any barriers are those of a metastable adatom, and the barrier to that structure, which wasn't calculated, may be lower.", "In PBEsol a path between sites that is lower than the hop leads down into a rearranged structure, on the corrected potential. It wasn't counted as a hop, so the atom may well sink or react before it hops, and no rates are given.", "The methods give the adatom unlike spins at its lowest site, with 0.0 μB in PBEsol, 2.3 μB in r²SCAN+rVV10 and 1.8 μB in RPBE.", "The clean slab is magnetic in r²SCAN+rVV10 (up to 1.51 μB on an atom) and RPBE (up to 1.06 μB on an atom), but not in PBEsol. That magnetism may be an error of the functional, which its values then carry."]}, "run_times": ["r²SCAN+rVV10 relaxation of a bulk metal in the DFT code (1 atoms): 8 s on 8 vCPUs (AMD EPYC).", "r²SCAN+rVV10 relaxation of a clean slab (64 atoms): 761 s on 16 vCPUs (AMD EPYC).", "PBEsol relaxation of a bulk metal in the DFT code (1 atoms): 7 s on 8 vCPUs (AMD EPYC).", "PBEsol relaxation of a clean slab, 2 runs (64 atoms): 64 to 270 s each on 16 vCPUs (AMD EPYC).", "search for sites and paths on the learned potential PET-MAD-S v1.6.0 (65 atoms): 319 s on 8 vCPUs (AMD EPYC).", "PBEsol single points that steer the search in the DFT code, 8 runs (65 atoms): 134 to 515 s each on 16 vCPUs (AMD EPYC, AMD EPYC 9R45, Intel Xeon, Intel Xeon 6975P-C).", "search for sites and paths on the learned potential PET-MAD-S v1.6.0, corrected to the DFT points so far, 8 runs (65 atoms): 241 to 675 s each on 8 vCPUs (AMD EPYC, Intel Xeon).", "PBEsol points that settle a minimum, and its search for lower states, in the DFT code, 4 runs (65 atoms): 327 to 501 s each on 16 vCPUs (AMD EPYC, AMD EPYC 9755, Intel Xeon).", "PBEsol points that settle a saddle, and its search for lower states, in the DFT code, 2 runs (65 atoms): 425 to 916 s each on 16 vCPUs (AMD EPYC, Intel Xeon).", "PBEsol single point of a clean slab, with the search for lower states, in the DFT code (64 atoms): 280 s on 16 vCPUs (AMD EPYC).", "PBEsol states of a free atom in the DFT code (1 atoms): 14 s on 8 vCPUs (AMD EPYC).", "r²SCAN+rVV10 single point of a clean slab, with the search for lower states, in the DFT code (64 atoms): 885 s on 16 vCPUs (AMD EPYC).", "r²SCAN+rVV10 states of a free atom in the DFT code (1 atoms): 40 s on 8 vCPUs (AMD EPYC).", "r²SCAN+rVV10 points that settle a minimum, and its search for lower states, in the DFT code, 4 runs (65 atoms): 1,194 to 2,462 s each on 16 vCPUs (AMD EPYC, Intel Xeon, Intel Xeon 6975P-C).", "r²SCAN+rVV10 points that settle a saddle, and its search for lower states, in the DFT code, 4 runs (65 atoms): 953 to 3,490 s each on 16 vCPUs (AMD EPYC, Intel Xeon, Intel Xeon 6975P-C).", "r²SCAN+rVV10 single points that steer the search in the DFT code, 6 runs (65 atoms): 128 to 783 s each on 16 vCPUs (AMD EPYC, Intel Xeon, Intel Xeon 6975P-C).", "RPBE relaxation of a bulk metal in the DFT code (1 atoms): 6 s on 8 vCPUs (AMD EPYC).", "RPBE relaxation of a clean slab, 2 runs (64 atoms): 58 to 829 s each on 16 vCPUs (AMD EPYC).", "RPBE single point of a clean slab, with the search for lower states, in the DFT code (64 atoms): 808 s on 16 vCPUs (AMD EPYC).", "RPBE states of a free atom in the DFT code (1 atoms): 16 s on 8 vCPUs (AMD EPYC).", "RPBE points that settle a minimum, and its search for lower states, in the DFT code, 4 runs (65 atoms): 926 to 1,523 s each on 16 vCPUs (Intel Xeon, Intel Xeon 6975P-C, Intel Xeon Platinum 8488C).", "RPBE points that settle a saddle, and its search for lower states, in the DFT code, 2 runs (65 atoms): 1,402 to 3,100 s each on 16 vCPUs (Intel Xeon, Intel Xeon 6975P-C).", "search for sites and paths on the learned potential PET-OMat-S v1.0.0, corrected to the DFT points so far, 3 runs (65 atoms): 227 to 381 s each on 8 vCPUs (AMD EPYC).", "RPBE single points that steer the search in the DFT code, 7 runs (65 atoms): 107 to 843 s each on 16 vCPUs (AMD EPYC, AMD EPYC 9755, Intel Xeon, Intel Xeon 6975P-C)."]}